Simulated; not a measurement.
{"formula": "K6ZnBi5", "space_group": "Pmmn", "property": "electric field gradients and quadrupole couplings", "method": {"name": "r²SCAN+rVV10", "program": "dft", "known_error": "In our tests on 74 crystals, 83 quadrupole couplings of various elements lay typically 10% from the measured ones, and within 25% four times in five, though small ones can be far off."}, "notes": ["The gradients are for atoms at rest. Vzz is the tensor's principal value of largest size. A coupling is the size of eQVzz/h, for the isotope's tabulated quadrupole moment Q (Stone, IAEA, INDC(NDS)-0833, 2021, and for Bi arXiv:2503.19488). A site's number counts its element's sites in the structure's order. The gradients are calculated with harder PAW data than usual, which can change the gradients at elements other than Bi by about a tenth.", "Spin–orbit coupling is left out, which can move the gradients at and beside Bi. In our tests it moved some heavy elements' by next to nothing, and Bi's in Bi₂Se₃ by over half."], "caution": "Some of these results are doubtful; see the notes after them.", "structure": {"origin_choice": 2, "cell": {"a": 5.477, "b": 15.207, "c": 11.477}, "sites": [["K", "2a", 0.25, 0.25, 0.1072], ["K", "2a", 0.25, 0.25, 0.7532], ["K", "4e", 0.25, 0.1181, 0.4393], ["K", "4e", 0.25, 0.518, 0.8153], ["Zn", "2b", 0.25, 0.75, 0.4615], ["Bi", "2b", 0.25, 0.75, 0.6927], ["Bi", "4e", 0.25, 0.6016, 0.3316], ["Bi", "4e", 0.25, 0.6504, 0.0812]], "relaxed_in": "r²SCAN+rVV10", "starting_structure": "a calculated one from the Materials Project"}, "values": {"sites": {"K1": {"Vzz_1e21_V_per_m2": 1.87, "asymmetry": 0.1, "isotope": "39K", "quadrupole_coupling_size_MHz": 2.73, "highest_NQR_line_MHz": 1.37}, "K2": {"Vzz_1e21_V_per_m2": -1.23, "asymmetry": 0.57, "isotope": "39K", "quadrupole_coupling_size_MHz": 1.79, "highest_NQR_line_MHz": 0.944}, "K3": {"Vzz_1e21_V_per_m2": 1.02, "asymmetry": 0.64, "isotope": "39K", "quadrupole_coupling_size_MHz": 1.49, "highest_NQR_line_MHz": 0.793}, "K4": {"Vzz_1e21_V_per_m2": -0.87, "asymmetry": 0.19, "isotope": "39K", "quadrupole_coupling_size_MHz": 1.26, "highest_NQR_line_MHz": 0.636}, "Zn": {"Vzz_1e21_V_per_m2": 9.21, "asymmetry": 0.62, "isotope": "67Zn", "quadrupole_coupling_size_MHz": 27.2, "highest_NQR_line_MHz": 7.65}, "Bi1": {"Vzz_1e21_V_per_m2": 42.1, "asymmetry": 0.09, "Vzz_axis": "along c (towards a neighbouring Zn)", "isotope": "209Bi", "quadrupole_coupling_size_MHz": 429, "highest_NQR_line_MHz": 71.5}, "Bi2": {"Vzz_1e21_V_per_m2": 74.3, "asymmetry": 0.1, "Vzz_axis": "towards a neighbouring Bi", "isotope": "209Bi", "quadrupole_coupling_size_MHz": 758, "highest_NQR_line_MHz": 126}, "Bi3": {"Vzz_1e21_V_per_m2": -57.7, "asymmetry": 0.83, "Vzz_axis": "along a", "isotope": "209Bi", "quadrupole_coupling_size_MHz": 589, "highest_NQR_line_MHz": 92.5}}}, "ground_state": {"method": "r²SCAN+rVV10", "program": "dft", "energy_above_hull_meV_per_atom": 0, "magnetic_order": "none"}, "notes_on_the_results": {"notes": ["By Löwdin's projections, Bi1's p orbital along the axis of Vzz holds 1.36 electrons, and the two across it 1.62 each on average; Bi2's p orbital along the axis of Vzz holds 1.02 electrons, and the two across it 1.55 each on average; Bi3's p orbital along the axis of Vzz holds 1.53 electrons, and the two across it 1.08 each on average. These counts move charge from anions to cations, so they compare only between sites with like neighbours, and to about 0.03 electron. In our tests such counts followed large changes of a gradient, but not always those of about 10%.", "At K1, K2, K3, K4 and Zn, a coarser mesh of k-points may change the gradient by up to a quarter, or by 0.04 × 10²¹ V/m² where it is small.", "Where the asymmetry is near 1, Vzz's sign and axis say little.", "The remaining notes are on the crystal's structure and ground state.", "Spin–orbit coupling takes the ground state's density of states at the Fermi level from 0.21 to 0.15 per eV per atom."]}, "run_times": {"this_property": ["r²SCAN+rVV10 single point with electric field gradients, 2 runs (24 atoms, 800 eV cutoff): 1.9 min (120 k-points) and 3.8 min (192 k-points) on 16 vCPUs (AMD EPYC).", "r²SCAN+rVV10 single point (24 atoms, 120 k-points): 66 s on 16 vCPUs (AMD EPYC).", "Together these used 1.8 vCPU-hours."]}}